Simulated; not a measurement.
{"formula": "BaVF7", "space_group": "P2_1/m", "property": "spin–orbit splittings at the band edges", "method": {"name": "r²SCAN with spin–orbit coupling", "program": "dft", "known_error": "In our tests on 11 semiconductors with no atom heavier than tellurium, r²SCAN's split-off energies were typically 5% under the measured ones (in Carrier and Wei, arXiv:cond-mat/0403409), while its gaps are usually too narrow, and its spin splittings have had only one test against measurement (Sakano et al., arXiv:1205.3005)."}, "notes": ["The bands, and so the gap, were made self-consistent with spin–orbit coupling, with no atom moved.", "The crystal has an inversion, which with time reversal keeps every level twofold, so no band's spins are split.", "Coordinates of k are in the reciprocal axes of the conventional cell.", "The remaining notes are on the crystal's structure and ground state.", "The gap of a halide in r²SCAN is typically 25 to 35% too narrow, by our tests."], "structure": {"cell": {"a": 4.858, "b": 7.386, "c": 6.846, "beta": 94.19}, "sites": [["Ba", "2e", 0.0366, 0.25, 0.3138], ["V", "2e", 0.4503, 0.25, 0.7842], ["F", "2e", 0.1606, 0.25, 0.9338], ["F", "2e", 0.5684, 0.25, 0.5229], ["F", "2e", 0.6094, 0.25, 0.0417], ["F", "4f", 0.1988, 0.082, 0.6503], ["F", "4f", 0.342, 0.5512, 0.2097]], "relaxed_in": "r²SCAN", "starting_structure": "a guess, made by putting other elements into a known structure and scaling its cell"}, "values": {"r²SCAN_gap_without_the_coupling_eV": 2.73, "r²SCAN_gap_with_the_coupling_eV": 2.73, "valence_top_at": "Γ", "conduction_bottom_at": "zone-boundary point k = (0, 0, 0.5)", "valence_spin_splitting_meV": 0, "valence_spin_splitting_coefficient_α_eV_Å": 0, "conduction_spin_splitting_meV": 0, "conduction_spin_splitting_coefficient_α_eV_Å": 0}, "ground_state": {"method": "r²SCAN", "program": "dft", "energy_above_hull_meV_per_atom": 46, "magnetic_order": "none"}, "notes_on_the_results": {"notes": ["Without the coupling, neither edge is a threefold level that lies clear of the other bands, so no split-off energy is given."]}, "run_times": {"this_property": ["r²SCAN+SOC single point with band energies (18 atoms, 45 k-points, with a search for the band edges over many further k-points): 15 s on 16 vCPUs (AMD EPYC)."]}}